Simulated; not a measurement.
{"formula": "Sr5Ge2As", "space_group": "I4/mcm", "property": "Bader charges", "method": {"name": "r²SCAN, with Bader's analysis of the density", "program": "our DFT code", "known_error": "In our tests on over 100 crystals, our DFT code's and VASP's mean charges of an element differed by 0.01 e in the median, and by about 0.3 e at most, in perchlorates, where our DFT code's match a calculation with all the electrons."}, "notes": ["A Bader charge is not an oxidation state: in a salt it's usually smaller, and in an alloy it also counts how the atoms share the space.", "Our own script averages the atoms' charges, and gives any maximum of the density on a bond between two like atoms of a non-metal or metalloid to those atoms.", "Electrons between the atoms, as in an electride, count as an atom's unless the density has a maximum there."], "caution": "The crystal's structure or ground state is in some doubt; see the notes after the results.", "structure": {"cell": {"a": 8.181, "c": 15.274}, "sites": [["Sr", "4c", 0, 0, 0], ["Sr", "16l", 0.1726, 0.6726, 0.1436], ["Ge", "8h", 0.3849, 0.8849, 0], ["As", "4a", 0, 0, 0.25]], "relaxed_in": "r²SCAN", "starting_structure": "a calculated one from the Alexandria database"}, "values": {"mean_charges_e": {"Sr": 1.26, "Ge": -1.9, "As": -2.16}, "mean_basin_volumes_Å3": {"Sr": 23.0, "Ge": 41.0, "As": 51.1}, "electrons_outside_the_atoms_per_formula_unit": 0.35}, "ground_state": {"method": "r²SCAN", "program": "our DFT code", "energy_above_hull_meV_per_atom": 26, "magnetic_order": "ferromagnetic", "kind_of_order_is_decided_in_this_method": false}, "notes_on_the_results": {"notes": ["The density has maxima away from the nuclei, whose 0.35 electrons per formula unit belong to no atom.", "The basins leave out 3% of the cell, where the density is under 0.001 electrons per bohr³ or belongs to no atom.", "The remaining notes are on the crystal's structure and ground state.", "The magnetic order is undecided, since a rougher run with opposed spins, which are slight within the atomic spheres, ended near or below parallel spins and wasn't followed up. DFT often gives a metal weak moments that the real one lacks, so this one's may not be real."]}, "run_times": {"this_property": ["Our DFT code, r²SCAN single point with Bader charges (16 atoms, 200 k-points, spin-polarised): 41 s on 16 vCPUs (AMD EPYC)."]}}